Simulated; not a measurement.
{"formula": "Mg14ZnMnO16", "space_group": "Pmmm", "property": "electric field gradients and quadrupole couplings", "method": {"name": "r²SCAN+U (U = 1.7 eV on Mn)", "program": "dft", "known_error": "In our tests on 74 crystals, none a known magnet or with a U, 83 quadrupole couplings lay typically 10% from the measured ones, but small ones can be far off, and in four salts with nearly degenerate d orbitals Fe's Mössbauer splittings were mostly 1.6 to 3 times too large."}, "notes": ["The gradients are for atoms at rest. Vzz is the tensor's principal value of largest size. A coupling is the size of eQVzz/h, for the isotope's tabulated quadrupole moment Q (Stone, IAEA, INDC(NDS)-0833, 2021). A site's number counts its element's sites in the structure's order.", "The gradients are those of the magnetic state, whose order, uneven filling of the orbitals or slight distortion can give a site a gradient or an asymmetry that the structure's symmetry forbids. Where it makes a site's atoms differ, the largest is given. An NQR line leaves out the hyperfine field of that order, which would split it.", "The remaining notes are on the crystal's structure and ground state.", "In our tests on oxides of divalent Mn or Ni, the gap in r²SCAN with a U was mostly too narrow, by up to 1.8 eV.", "r²SCAN+U can choose the wrong magnetic order, or give one to a crystal that really has none."], "caution": "Some of these results are doubtful; see the notes after them.", "values": {"sites": {"Mg1": {"Vzz_1e21_V_per_m2": -0.35, "asymmetry": 0.36, "isotope": "25Mg", "quadrupole_coupling_size_MHz": 1.66, "highest_NQR_line_MHz": 0.487}, "Mg2": {"Vzz_1e21_V_per_m2": -0.75, "asymmetry": 0.08, "isotope": "25Mg", "quadrupole_coupling_size_MHz": 3.6, "highest_NQR_line_MHz": 1.08}, "Mg3": {"Vzz_1e21_V_per_m2": 0.155, "asymmetry": 0.22, "isotope": "25Mg", "quadrupole_coupling_size_MHz": 0.746, "highest_NQR_line_MHz": 0.221}, "Mg4": {"Vzz_1e21_V_per_m2": -0.156, "asymmetry": 0.35, "isotope": "25Mg", "quadrupole_coupling_size_MHz": 0.751, "highest_NQR_line_MHz": 0.22}, "Mg5": {"Vzz_1e21_V_per_m2": -0.044, "asymmetry": 0.77, "isotope": "25Mg", "quadrupole_coupling_size_MHz": 0.21, "highest_NQR_line_MHz": 0.058}, "Mg6": {"Vzz_1e21_V_per_m2": -0.066, "asymmetry": 0.54, "isotope": "25Mg", "quadrupole_coupling_size_MHz": 0.319, "highest_NQR_line_MHz": 0.091}, "Mg7": {"Vzz_1e21_V_per_m2": 0.075, "asymmetry": 0.38, "isotope": "25Mg", "quadrupole_coupling_size_MHz": 0.363, "highest_NQR_line_MHz": 0.106}, "Zn": {"Vzz_1e21_V_per_m2": -2.28, "asymmetry": 0.64, "isotope": "67Zn", "quadrupole_coupling_size_MHz": 6.73, "highest_NQR_line_MHz": 1.89}, "Mn": {"Vzz_1e21_V_per_m2": -1.9, "asymmetry": 0.09, "Vzz_axis": "along a (towards a neighbouring O)", "isotope": "55Mn", "quadrupole_coupling_size_MHz": 15.2, "highest_NQR_line_MHz": 4.54}, "O1": {"Vzz_1e21_V_per_m2": -0.22, "asymmetry": 0.55, "isotope": "17O", "quadrupole_coupling_size_MHz": 0.136, "highest_NQR_line_MHz": 0.039}, "O2": {"Vzz_1e21_V_per_m2": 3.35, "asymmetry": 0.15, "isotope": "17O", "quadrupole_coupling_size_MHz": 2.07, "highest_NQR_line_MHz": 0.619}, "O3": {"Vzz_1e21_V_per_m2": 0.33, "asymmetry": 0.56, "isotope": "17O", "quadrupole_coupling_size_MHz": 0.205, "highest_NQR_line_MHz": 0.058}, "O4": {"Vzz_1e21_V_per_m2": 1.07, "asymmetry": 0.02, "isotope": "17O", "quadrupole_coupling_size_MHz": 0.662, "highest_NQR_line_MHz": 0.198}, "O5": {"Vzz_1e21_V_per_m2": 0.27, "asymmetry": 0.91, "isotope": "17O", "quadrupole_coupling_size_MHz": 0.166, "highest_NQR_line_MHz": 0.045}, "O6": {"Vzz_1e21_V_per_m2": 2.51, "asymmetry": 0.1, "isotope": "17O", "quadrupole_coupling_size_MHz": 1.55, "highest_NQR_line_MHz": 0.464}, "O7": {"Vzz_1e21_V_per_m2": 1.3, "asymmetry": 0.14, "isotope": "17O", "quadrupole_coupling_size_MHz": 0.802, "highest_NQR_line_MHz": 0.24}, "O8": {"Vzz_1e21_V_per_m2": 0.28, "asymmetry": 0.61, "isotope": "17O", "quadrupole_coupling_size_MHz": 0.171, "highest_NQR_line_MHz": 0.048}, "O9": {"Vzz_1e21_V_per_m2": 0.027, "asymmetry": 0.96, "isotope": "17O", "quadrupole_coupling_size_MHz": 0.017, "highest_NQR_line_MHz": 0.004}}}, "structure": {"cell": {"a": 4.229, "b": 8.45, "c": 8.464}, "sites": [["Mg", "1a", 0, 0, 0], ["Mg", "1e", 0, 0.5, 0], ["Mg", "2o", 0.5, 0.2497, 0], ["Mg", "2p", 0.5, 0.2475, 0.5], ["Mg", "2s", 0.5, 0, 0.2498], ["Mg", "2t", 0.5, 0.5, 0.2479], ["Mg", "4u", 0, 0.2487, 0.2488], ["Zn", "1c", 0, 0, 0.5], ["Mn", "1g", 0, 0.5, 0.5], ["O", "1b", 0.5, 0, 0], ["O", "1d", 0.5, 0, 0.5], ["O", "1f", 0.5, 0.5, 0], ["O", "1h", 0.5, 0.5, 0.5], ["O", "2m", 0, 0.2494, 0], ["O", "2n", 0, 0.2448, 0.5], ["O", "2q", 0, 0, 0.245], ["O", "2r", 0, 0.5, 0.2426], ["O", "4v", 0.5, 0.25, 0.2508]], "relaxed_in": "r²SCAN+U (U = 1.7 eV on Mn)", "starting_structure": "a calculated one from the Materials Project"}, "ground_state": {"method": "r²SCAN+U", "program": "dft", "energy_above_hull_meV_per_atom": 13, "magnetic_order": "antiferromagnetic"}, "notes_on_the_results": {"notes": ["By Löwdin's projections, Mn's d orbitals hold 5.32 electrons, and dxy + dx²−y² − (dxz + dyz)/2 − dz² is −0.02, with z along the axis of Vzz. These counts move charge from anions to cations, so they compare only between sites with like neighbours, and to about 0.03 electron. A positive imbalance makes Vzz more positive, but uneven p orbitals, which aren't counted, often outweigh it.", "Where the asymmetry is near 1, Vzz's sign and axis say little."]}, "run_times": {"this_property": ["r²SCAN+U single point with electric field gradients (64 atoms, 96 k-points, spin-polarised): 58 s on 16 vCPUs (AMD EPYC).", "r²SCAN+U single point (64 atoms, 96 k-points, spin-polarised): 79 s on 16 vCPUs (AMD EPYC).", "Together these used 37 vCPU-minutes."]}}